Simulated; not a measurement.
{"formula": "BiMnSnO6", "space_group": "P4_2nm", "property": "surface energy and band edges", "of": {"face": "(1 1 0)", "terminations": ["O, with O at 0.15 Å, O at 0.24 Å and Bi2Mn2Sn2O6 at 1.43 Å beneath it as cut", "O, with O at 0.14 Å, O at 0.25 Å and Bi2Mn2Sn2O6 at 1.43 Å beneath it as cut"]}, "method": {"name": "r²SCAN on a slab", "program": "dft", "known_error": "Magnets with a gap are untested, and on ten faces of other crystals ionisation energies were on average 0.8 eV too low in r²SCAN and 0.4 eV off in HSE06, and up to 1.7 and 1.1 too low."}, "notes": ["The slab was started in the crystal's magnetic order, and no other was tried at the face.", "The band edges given are the crystal's own.", "The surface stress is rough: in our test on one face of a metal, it went from 0.8 to 1.9 N/m with the mesh and the thickness.", "The moments are sizes, for each element's outermost atoms, however deep those lie. Each is within a sphere whose radius is about 0.4 of its atom's shortest bond, so a change in that bond at the face changes the value by that alone.", "The cut breaks 3.1 Bi–O (2.17 to 2.18 Å), 3.1 Mn–O (1.93 to 1.94 Å) and 3.1 Sn–O (2.08 Å) bonds per nm², for the two new faces together.", "The slab's two sides differ, so its energy and stress are their means, and any pair of numbers is in the order of the terminations.", "The slab's atoms weren't shaken in DFT, so any distortion that orders the orbitals at the face may have been missed. In our tests with a U on six faces whose ions have a choice of orbitals, shaking lowered two surface energies, by 12 and 23%.", "The slab is bare and stoichiometric. A learned potential (PET-OMat) chose its cut and starting positions, from which r²SCAN relaxed it, with its middle held. A reconstruction may have been missed.", "The remaining notes are on the crystal's structure and ground state.", "A non-collinear magnetic order, of which none was calculated, may be lower.", "r²SCAN can choose the wrong magnetic order, or give one to a crystal that really has none."], "caution": "Some of these results are doubtful; see the notes after them.", "values": {"mean_surface_energy_J_per_m2": 0.68, "ionisation_energy_eV": [6.26, 6.33], "electron_affinity_eV": [6.13, 6.2], "work_function_eV": [6.17, 6.24], "mean_tensile_surface_stress_averaged_over_directions_N_per_m": 1.5, "outer_atoms_move_out_from_slab_middle_A": [{"O": -0.12}, {"O": -0.13}], "moment_within_spheres_of_topmost_atoms_μB": [{"Mn": 2.42}, {"Mn": 2.51}], "their_moment_within_spheres_in_the_crystal_μB": [{"Mn": 2.39}, {"Mn": 2.39}]}, "structure": {"cell": {"a": 4.751, "c": 9.558}, "sites": [["Bi", "2a", 0, 0, 0], ["Mn", "2a", 0, 0, 0.3316], ["Sn", "2a", 0, 0, 0.6687], ["O", "4c", 0.1759, 0.1759, 0.4917], ["O", "4c", 0.1914, 0.1914, 0.1886], ["O", "4c", 0.2125, 0.2125, 0.8258]], "relaxed_in": "r²SCAN", "starting_structure": "a calculated one from the Alexandria database", "slab": {"atoms": 216, "thickness_A": 20.2, "surface_cell": {"a": 9.56, "b": 13.44, "gamma": 90.1}}}, "ground_state": {"method": "r²SCAN", "program": "dft", "energy_above_hull_meV_per_atom": 126, "magnetic_order": "antiferromagnetic"}, "notes_on_the_results": {"notes": ["The surface energy isn't converged with thickness, or else the two slabs' spins or orbitals are in different states: a thinner slab gives 0.74 J/m².", "The slab has next to no gap. That may be because its faces have states of their own or charge passes between them, but also because its d or f electrons have filled other orbitals than in the crystal, so all its values are doubtful.", "HSE06 wasn't run on this slab, and so gives no band edges, but it gives the crystal a gap of 0.65 eV.", "In r²SCAN+U (U = 1.7 eV on Mn) the crystal is a metal. Here it's relaxed and cut without the U, which our slabs keep only for closed shells, or for magnets with a clear gap. The slab's d or f electrons may still have settled in other orbitals than the crystal's, which isn't checked directly.", "The values leave out spin–orbit coupling, which takes the crystal's gap from 0.13 to 0.11 eV, and can move both band edges.", "The remaining notes are on the crystal's structure and ground state.", "In its magnetic order, a distortion shifts atoms by up to 0.01 Å, which is averaged out in the structure that is given.", "The ground state's band edges weren't searched for again with spin–orbit coupling, so its gap with that may be too wide.", "Without a U, the gap in r²SCAN of a compound with moments on an open d shell can be several times too narrow."]}, "run_times": {"this_property": ["The learned potential PET-OMat, first guess at the structure, which DFT may not use (36 atoms): 10 s on 4 vCPUs (AMD EPYC).", "The learned potential PET-OMat, screening and relaxations of candidate slabs, 5 runs: from 10 s (at most 96 atoms) to 9.6 min (at most 200 atoms, 9 faces) on 16 vCPUs (AMD EPYC), summing to 16 min.", "r²SCAN single point, 16 runs (spin-polarised): from 35 s (72 atoms, 8 k-points, cell with vacuum) to 10 min (144 atoms, 9 k-points, cell with vacuum) on 16 vCPUs, summing to 62 min.", "r²SCAN single point, 4 runs (spin-polarised, cell with vacuum): from 16 min (216 atoms, 30 k-points) to 44 min (180 atoms, 36 k-points) on 32 vCPUs (Intel Xeon), summing to 1.9 h.", "r²SCAN relaxation in a fixed cell, 8 runs (spin-polarised, cell with vacuum): from 3.3 min (72 atoms, 15 k-points, 10 steps) to 19 min (216 atoms, 6 k-points, 8 steps) on 16 vCPUs, summing to 74 min.", "r²SCAN relaxation in a fixed cell, 2 runs (spin-polarised, cell with vacuum): 23 min (180 atoms, 16 k-points, 16 steps) and 40 min (216 atoms, 12 k-points, 9 steps) on 32 vCPUs.", "r²SCAN single point with band energies (216 atoms, 30 k-points, bands at 14 k-points, spin-polarised, cell with vacuum): 30 min on 32 vCPUs (Intel Xeon).", "r²SCAN single point with band energies, 4 runs (spin-polarised): from 10 s (36 atoms, 20 k-points, bands at 1 k-point) to 8.2 min (108 atoms, 18 k-points, bands at 22 k-points, cell with vacuum) on 16 vCPUs, summing to 13 min.", "HSE06 single point with band energies, 5 runs (36 atoms, 20 k-points, spin-polarised): from 82 s to 4.6 min (both of those: bands at 4 k-points) on 16 vCPUs, summing to 13 min.", "PBEsol+U single point, 6 runs (36 atoms, 6 k-points, spin-polarised): 14 to 22 s each on 4 vCPUs (Intel Xeon), summing to 2.0 min.", "PBEsol+U search for the lowest filling of the orbitals (36 atoms, 6 k-points, spin-polarised, light settings): 28 s on 4 vCPUs (Intel Xeon).", "HSE06 single point, 2 runs (72 atoms, 8 k-points, spin-polarised, cell with vacuum): 9.0 to 17 min each on 16 vCPUs.", "HSE06 single point (108 atoms, 6 k-points, spin-polarised, cell with vacuum): 17 min on 32 vCPUs (Intel Xeon).", "Together these used 174 vCPU-hours.", "These runs were for 4 cuts of its faces together."]}}